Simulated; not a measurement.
{"formula": "C6H6N9Na3O3", "space_group": "P-62c", "property": "Bader charges", "method": {"name": "r²SCAN+rVV10, with Bader's analysis of the density", "program": "our DFT code", "known_error": "In our tests on over 100 crystals, our DFT code's and VASP's mean charges of an element differed by 0.01 e in the median, and by about 0.3 e at most, in perchlorates, where our DFT code's match a calculation with all the electrons."}, "notes": ["Sites are numbered by element in the order of the structure's list, and are given only where an element's atoms differ by 0.05 e or more.", "A Bader charge is not an oxidation state: in a salt it's usually smaller, and in an alloy it also counts how the atoms share the space.", "Our own script averages the atoms' charges, and gives any maximum of the density on a bond between two like atoms of a non-metal or metalloid to those atoms.", "The remaining notes are on the crystal's structure and ground state.", "The gap in r²SCAN+rVV10 is typically 20 to 30% too narrow, by our tests."], "structure": {"cell": {"a": 10.169, "c": 6.396}, "sites": [["Na", "6g", 0.4052, 0, 0], ["C", "6h", 0.0615, 0.1485, 0.25], ["C", "6h", 0.1247, 0.7359, 0.25], ["O", "6h", 0.464, 0.2016, 0.25], ["N", "6h", 0.0838, 0.6059, 0.25], ["N", "6h", 0.118, 0.301, 0.25], ["N", "6h", 0.155, 0.0909, 0.25], ["H", "6h", 0.3564, 0.1785, 0.25], ["H", "6h", 0.5228, 0.3112, 0.25]], "relaxed_in": "r²SCAN+rVV10", "starting_structure": "a calculated one from the Materials Project"}, "values": {"mean_charges_e": {"Na": 0.89, "C": 1.7, "O": -1.27, "N": -1.41, "H": 0.61}, "charges_of_unlike_sites_e": {"C1": 1.66, "C2": 1.74, "N1": -1.46, "N2": -1.45, "N3": -1.32}, "mean_basin_volumes_Å3": {"Na": 8.5, "C": 5.8, "O": 19.2, "N": 16.9, "H": 2.1}}, "ground_state": {"method": "r²SCAN+rVV10", "program": "our DFT code", "energy_above_hull_meV_per_atom": 117, "magnetic_order": "none"}, "run_times": {"this_property": ["Our DFT code, r²SCAN+rVV10 single point with Bader charges (54 atoms, 96 k-points): 27 s on 16 vCPUs (AMD EPYC)."]}}